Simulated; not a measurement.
{"formula": "CdZnSe2", "space_group": "P-4m2", "property": "self-trapping of a carrier as a small polaron", "of": {"carrier": "electron"}, "method": {"name": "r²SCAN+rVV10 supercell at one k-point, searched from several distortions in PBEsol, with the carrier's self-interaction avoided by taking its energy from an orbital of the distorted, neutral cell and its forces from a run with a twentieth of it", "program": "VASP 6.6.1, with our DFT code for the permittivities", "known_error": "In 34 cases in oxides and halides, of which only three were free holes, it agreed with measurement on whether a carrier traps itself."}, "notes": ["A starting distortion around a single atom was calculated for Zn and Cd, and for no other element.", "The remaining notes are on the crystal's structure and ground state.", "The gap in r²SCAN+rVV10 is typically 20 to 30% too narrow, by our tests."], "values": {"trapping_energy_eV": 0.0}, "structure": {"cell": {"a": 4.125, "c": 5.939}, "sites": [["Cd", "1a", 0, 0, 0], ["Zn", "1c", 0.5, 0.5, 0.5], ["Se", "2g", 0, 0.5, 0.2739]], "relaxed_in": "r²SCAN+rVV10", "starting_structure": "a calculated one from the Materials Project"}, "ground_state": {"method": "r²SCAN+rVV10", "program": "our DFT code", "energy_above_hull_meV_per_atom": 14, "magnetic_order": "none"}, "notes_on_the_results": {"notes": ["The supercell has 48 atoms, and its images lie 11.0 Å apart. In that cell, at one mean-value k-point, away from Γ, VASP relaxed three starting distortions with PBEsol, in which none bound the electron, and then the likeliest of them with r²SCAN+rVV10. In r²SCAN+rVV10, at that k-point, the undistorted cell's lowest empty orbital is 58% on Se, 24% on Zn and 18% on Cd, counting only what lies within spheres about the atoms, which would miss much of it if it is s-like.", "No self-trapped electron was found. From the likeliest starting structure it spread too far to count as localised in both functionals, even when the forces that it exerts on the atoms were artificially increased. So the trapping energy is given as 0. A large polaron, wider than the cell, isn't ruled out.", "The remaining notes are on the crystal's structure and ground state.", "Another structure of this formula, one built by analogy in space group I-42d, lies 10 meV per atom below the crystal."]}, "run_times": {"this_property": ["Our DFT code, r²SCAN single point, 2 runs (4 atoms): 8 s (96 k-points) and 8 s (392 k-points) on 4 vCPUs (AMD EPYC).", "Our DFT code, r²SCAN single point with band energies, 2 runs (4 atoms, 96 k-points): 6 s (bands at 3 k-points) and 9 s (bands at 78 k-points) on 4 vCPUs (AMD EPYC).", "Our DFT code, r²SCAN DFPT Γ-point phonons, permittivity and Born charges with their ground state (4 atoms, 216 k-points, 1,000-point k-mesh for the density and further k-points of its own for the field's response): 3.3 min on 4 vCPUs (Intel Xeon)."]}}